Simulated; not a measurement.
{"formula": "NiCl2", "space_group": "R-3m", "property": "a structure, formation energy and energy above competing phases from up to four learned potentials", "method": {"name": "a look by learned potentials, starting from the crystal as relaxed in r²SCAN+U+rVV10 (U = 2.4 eV on Ni)", "program": "UPET 0.3.1; MACE 0.3.16; ASE 3.30", "run_in": "the learned potential PET-OMATPES", "as_run": ["Learned potentials relaxed the crystal again, with its symmetry kept, so the structure and all values here come from their relaxations and not from DFT's. They give no moments and no gap. This is PET-OMATPES's structure."], "in_general": "Up to four learned potentials, and not DFT, relax the crystal, its elements and its likeliest competing phases: PET-MAD 1.6 and PET-OMATPES, which learned r²SCAN, and PET-OMat and MACE-MPA-0, which learned PBE. The first that suits it gives the values. None has dispersion or tells magnetic orders apart. For nine in ten dense, nonmagnetic crystals, volume was within 1% of r²SCAN's, and energy above competing phases within 25 meV per atom. ASE relaxes each structure, and our own scripts compare their energies. A gas is taken as a solid, with a fixed correction to r²SCAN's gas in the potentials that learned that functional."}, "notes": ["potential | learned from | space group | volume (Å³ per atom) | formation energy (eV per atom) | height above the lowest mixture (meV per atom) | height above the formula's lowest other listed structure (meV per atom)", "Fixed settings of the potentials' relaxations of a crystal and its competing phases, unless a run says otherwise: BFGS moves the atoms and the cell together, in steps of up to 0.15 Å, until the forces are under 0.003 eV/Å or ten energies in a row lie within 0.04 meV per atom. It stops after 300 steps, or fewer in a cell of over 20 atoms, and has then settled only if its energy moved by under 2 meV per atom in the last fifth of those steps."], "caution": "Some of these results are doubtful; see the notes after them.", "structure": {"cell": {"a": 3.467, "c": 17.231}, "sites": [["Ni", "3a", 0, 0, 0], ["Cl", "6c", 0, 0, 0.2562]], "relaxed_in": "r²SCAN+U+rVV10 (U = 2.4 eV on Ni)", "starting_structure": "a measured one from the Crystallography Open Database"}, "values": {"volume_in_a_learned_potential_at_its_own_relaxed_structure_in_Å³_per_atom": 20.8, "formation_energy_in_a_learned_potential_at_its_own_relaxed_structures_in_eV_per_atom": -1.06, "energy_above_competing_phases_in_a_learned_potential_at_its_own_relaxed_structures_in_meV_per_atom": -354}, "notes_on_the_results": {"notes": ["Learned potentials relaxed the crystal again, with its symmetry kept, so the structure and all values here come from their relaxations and not from DFT's. They give no moments and no gap. This is PET-OMATPES's structure.", "Relaxed NiCl₂: space group R-3m, 3 atoms in the primitive cell, 20.80 Å³ per atom, 3.45 g/cm³", "{\"group\": \"R-3m\", \"cell\": {\"a\": 3.466, \"c\": 17.99}, \"sites\": [[\"Ni\", \"3a\", 0, 0, 0], [\"Cl\", \"6c\", 0, 0, 0.26]]}", "Neighbours: Ni has 6 Cl at 2.40 Å [NiCl₆ octahedron]. Cl has 3 Ni at 2.40 Å. The shortest Ni–Ni distance is 3.47 Å.", "The strongest bonds, judged by their lengths, form layers, and the shortest contact between those is Cl–Cl at 3.91 Å.", "PET-OMATPES | r²SCAN | R-3m | 20.80 | −1.060 | −354 | 0", "PET-OMat | PBE | R-3m | 21.86 | −0.624 | −208 | −1", "MACE-MPA-0 | PBE | R-3m | 23.75 | −0.594 | −177 | 2", "Each potential's energies are on its own scale. It relaxed the elements too, and the listed phases that were likeliest to compete: 3 compounds of other formulas and 2 other structures of this formula. In PET-OMATPES the energy above these competing phases is −354 meV per atom, which is the height above the mixture. The crystal lies within 5 meV per atom of the lowest other listed structure in that potential, which counts as a tie.", "PET-MAD is left out, since it learned from calculations without spin. Given the above, the following numbers count as no result, and can be far off. PET-MAD gave a volume of 18.94 Å³ per atom, a formation energy of −0.635 eV per atom, a height of −23 meV per atom above the lowest mixture and a height of 113 meV per atom above the formula's lowest other listed structure.", "In PET-OMATPES, the lowest mixture is 53% NiCl₃ (structure by analogy, space group P312) and 47% Ni₃Cl₄ (from the Materials Project, space group C2/m), by atoms. In PET-OMat, MACE-MPA-0 and PET-MAD, it is 89% NiCl₃ (structure by analogy, space group P312) and 11% elemental Ni (space group Fm-3m), by atoms. In PET-OMATPES and MACE-MPA-0, the formula's lowest other listed structure is NiCl₂ (structure by analogy, space group P-3m1, relaxed from P2_1/c). In PET-OMat, it is NiCl₂ (structure by analogy, space group C2/m, relaxed from P2_1/c). In PET-MAD, it is NiCl₂ (structure by analogy, space group P2_1/c).", "PET-OMATPES learned plain r²SCAN, with no Hubbard U and no fitted references, so its energies aren't on the scale of a ground state in r²SCAN+U+rVV10. This crystal's bonds form no network in three dimensions. If its parts are held together only weakly, the volume can be far off, since the energy then changes little with the gaps between them and no potential has dispersion.", "Relaxing the crystal took 14 steps in PET-OMATPES (from PET-OMat's result), 14 steps in PET-OMat and 14 steps in MACE-MPA-0."], "on_the_method": {"caveats": ["PET-OMATPES learned plain r²SCAN, with no Hubbard U and no fitted references, so its energies aren't on the scale of a ground state in r²SCAN+U+rVV10. This crystal's bonds form no network in three dimensions. If its parts are held together only weakly, the volume can be far off, since the energy then changes little with the gaps between them and no potential has dispersion."]}}, "run_times": {"this_calculation": ["The learned potentials MACE-MPA-0, PET-MAD, PET-OMat and PET-OMATPES, relaxation in each, 10 runs: from 23 s (3 atoms) to 61 s (14 atoms) on 4 vCPUs (AMD EPYC), summing to 5.6 min."]}}